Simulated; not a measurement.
{"material": "amorphous Ge₂₈Sb₂₇Te₂₃Se₂₂", "family": "selector and phase-change alloys", "design": {"base": "Se", "second": "Ge", "second_percent": 28, "third": "Te", "third_percent": 23, "fourth": "Sb", "fourth_percent": 27}, "nominal_atomic_percent": {"Ge": 28.0, "Sb": 27.0, "Se": 22.0, "Te": 23.0}, "method": "One cell of this glass, which learned potentials quenched from the melt and DFT then relaxed. One cell's values scatter about the glass's. The melts were cooled under a load, which was chosen to bring six trial glasses near their measured densities. So fast a quench leaves more disorder than a real glass has, and the composition may really crystallise or unmix. VASP then calculated the cells in r²SCAN+rVV10 at one k-point, without spin. A cell counts as relaxed if no force is over 0.15 eV/Å. A learned potential proposes how the ions follow a strain or a field, and directions in which it slides are pinned. That can leave one cell's modulus a fifth too high. The moduli are Voigt's averages, an upper bound. Neighbours are counted within 0.4 Å of the sum of their covalent radii but not across four-membered rings, and their means are over the atoms. The mean bond length averages each kind of bond's median. The formation energy is from the elements' crystals and molecules, whose runs had their own cutoff and k-meshes, with no correction. The electrons' responses are plain r²SCAN's. The spectrum is of independent electrons on a finer mesh, with the empty bands raised by HSE06's shift. Tauc's line is fitted where α is 100,000 to 400,000 per cm. The index is at 1550 nm, from that spectrum alone. The index leaves out the defects' absorption, below the Tauc gap or under 0.25 eV in r²SCAN. A nearly gapless cell's index can be a fifth from the others'.", "check_against_measurements": {"summary": "Against measurements on chalcogenide films and glasses, this method's mean error, and its root-mean-square error in a change, were: density 3% low and 4% (32 cases, and 1 with no value); Young's modulus 14% low and 20% (32 cases); index 7% high and 11% (18 cases); dielectric constant κ 4% high and 24% (8 cases, and 2 with no value); Tauc gap 22% low and 29% (27 cases). Over amorphous materials of all sorts, they were 1% high and 2% for 50 bond lengths, and 1% high and 13% for 53 coordination numbers. Between like materials the Tauc gap did no better than predicting no change. There were too few cases to judge dielectric constant κ. No formation energy or thermal conductivity was compared.", "properties": {"density": {"bar": "met", "least_change_taken_as_resolved": "10%"}, "Young's modulus": {"bar": "missed, with an error in a change of 20%, against a bar of 13% and 44% for predicting no change", "least_change_taken_as_resolved": "22%"}, "refractive index": {"bar": "missed, with an error in a change of 11%, against a bar of 3.5% and 22% for predicting no change", "least_change_taken_as_resolved": "13%"}, "mean bond length": {"bar": "missed, with an error in a change of 2.7% among films, against a bar of 2% and 22% for predicting no change", "least_change_taken_as_resolved": "4%"}, "mean coordination number": {"bar": "missed, with an error in a change of 13% (15% among films), against a bar of 10% and 69% for predicting no change", "least_change_taken_as_resolved": "17%"}}, "failed": {"Tauc gap, between like materials": "an error in a change of 29%, against a bar of 9% and 24% for predicting no change"}}, "atoms_in_the_cell": {"Ge": 29, "Sb": 28, "Se": 23, "Te": 24}, "density_g_per_cm3": 5.433, "youngs_modulus_gpa": 25.493, "mean_coordination": 2.904, "mean_bond_length_angstrom": 2.68, "formation_energy_ev_per_atom": -0.001, "refractive_index": 4.534, "tauc_gap_ev": 0.513, "bulk_modulus_gpa": 20.304, "shear_modulus_gpa": 9.875, "hse06_gap_between_levels_at_gamma_ev": 0.592, "failures": ["It gave no response to a field. Its gap in r²SCAN is under 0.25 eV, which is too narrow for a finite field."], "structure_from_the_learned_potential": {"cubic_cell_side_angstrom": 14.564, "positions_angstrom": {"Ge": [[13.414, 2.52, 4.91], [7.001, 12.423, 10.863], [11.986, 14.507, 13.157], [7.256, 7.138, 11.568], [1.952, 0.157, 3.311], [10.894, 6.204, 12.85], [10.521, 11.012, 11.545], [0.114, 2.409, 12.83], [4.868, 2.014, 5.109], [12.302, 3.129, 12.286], [11.857, 10.618, 3.782], [0.926, 1.925, 6.232], [5.169, 1.231, 8.272], [7.857, 3.72, 4.862], [1.763, 14.283, 7.308], [0.759, 10.414, 13.341], [4.966, 7.512, 12.331], [8.859, 7.516, 13.422], [13.479, 2.12, 2.438], [0.752, 0.484, 11.275], [1.497, 2.818, 0.323], [10.852, 8.351, 3.477], [8.062, 3.96, 7.401], [12.951, 7.946, 11.798], [11.501, 13.568, 1.608], [8.822, 1.768, 13.312], [4.216, 0.002, 11.72], [1.098, 12.464, 11.711], [0.73, 5.623, 6.567]], "Sb": [[9.301, 10.159, 13.851], [6.56, 10.745, 13.043], [3.923, 5.071, 12.772], [9.943, 7.835, 8.508], [3.7, 10.955, 4.328], [5.308, 3.177, 1.404], [11.136, 13.672, 6.019], [12.84, 12.518, 9.233], [13.95, 11.44, 2.348], [7.589, 1.123, 4.459], [7.688, 6.696, 1.116], [5.271, 8.169, 0.344], [7.327, 4.768, 10.376], [3.633, 13.137, 0.276], [4.288, 7.172, 6.45], [8.567, 12.812, 7.039], [12.548, 10.69, 6.334], [8.609, 9.176, 2.346], [7.34, 9.421, 4.907], [0.983, 9.108, 2.993], [14.101, 7.644, 0.861], [13.406, 4.039, 9.974], [0.534, 7.842, 8.035], [5.876, 9.478, 8.524], [9.984, 12.494, 3.624], [3.705, 8.923, 10.429], [10.794, 6.377, 5.474], [10.781, 1.909, 5.183]], "Se": [[13.197, 10.028, 14.529], [0.964, 4.19, 11.434], [1.258, 3.688, 7.832], [2.832, 0.971, 10.065], [8.069, 8.985, 10.132], [11.826, 9.555, 10.134], [14.022, 4.05, 1.196], [12.585, 12.356, 11.975], [2.465, 6.047, 5.0], [4.145, 14.473, 6.362], [11.725, 7.071, 1.615], [3.563, 12.241, 11.924], [4.977, 3.431, 7.061], [5.713, 12.048, 8.874], [0.855, 8.443, 11.989], [6.528, 0.18, 11.294], [3.826, 1.043, 13.784], [11.235, 1.395, 2.067], [13.155, 6.653, 9.56], [4.124, 14.001, 2.768], [6.197, 12.532, 0.295], [13.681, 8.406, 5.819], [9.999, 9.976, 6.725]], "Te": [[0.478, 0.338, 1.123], [4.895, 8.437, 3.713], [7.834, 0.947, 7.674], [13.551, 5.147, 4.652], [2.556, 10.037, 0.729], [2.338, 2.669, 4.06], [0.576, 13.2, 4.918], [13.742, 0.669, 9.146], [9.437, 12.817, 9.892], [9.641, 13.692, 14.163], [3.066, 9.77, 6.885], [10.609, 3.847, 14.205], [10.713, 1.346, 11.185], [7.988, 6.669, 6.701], [0.847, 11.416, 9.315], [7.46, 1.433, 1.595], [5.796, 4.827, 3.671], [10.811, 3.525, 7.509], [10.062, 5.285, 10.424], [6.339, 12.044, 4.578], [9.876, 4.623, 3.449], [3.361, 6.043, 0.806], [6.539, 4.142, 13.466], [3.246, 6.414, 9.234]]}}, "structure_relaxed_by_dft": {"cubic_cell_side_angstrom": 14.701, "positions_angstrom": {"Ge": [[13.576, 2.397, 4.998], [7.047, 12.552, 10.984], [12.113, 0.007, 13.264], [7.414, 7.327, 11.762], [2.022, 0.069, 3.316], [11.126, 6.237, 13.036], [10.634, 11.235, 11.693], [0.138, 2.361, 12.83], [4.969, 2.028, 5.169], [12.449, 3.164, 12.406], [11.974, 10.598, 3.908], [1.044, 1.897, 6.288], [5.329, 1.146, 8.36], [7.907, 3.82, 4.921], [1.906, 14.432, 7.366], [0.184, 11.086, 13.581], [5.1, 7.645, 12.481], [9.062, 7.606, 13.582], [13.656, 2.003, 2.495], [0.869, 0.494, 11.253], [1.458, 2.682, 0.268], [10.967, 8.339, 3.503], [8.111, 4.028, 7.472], [12.846, 8.325, 11.787], [11.609, 13.5, 1.617], [8.959, 1.863, 13.495], [4.297, 0.083, 11.795], [1.188, 12.631, 11.625], [0.707, 5.566, 6.675]], "Sb": [[9.357, 10.28, 14.192], [6.628, 10.868, 13.19], [4.019, 5.203, 12.803], [10.069, 7.981, 8.742], [3.704, 10.908, 4.335], [5.271, 3.215, 1.368], [11.207, 13.695, 6.13], [12.966, 12.843, 9.162], [14.02, 11.458, 2.435], [7.674, 1.197, 4.417], [7.671, 6.559, 0.937], [5.284, 8.252, 0.381], [7.359, 5.045, 10.52], [3.686, 13.254, 0.229], [4.273, 7.163, 6.599], [8.616, 12.848, 7.198], [12.673, 10.616, 6.483], [8.723, 9.019, 2.2], [7.455, 9.51, 4.713], [1.128, 9.184, 2.756], [14.111, 7.811, 0.783], [13.53, 4.238, 10.15], [0.489, 7.836, 8.11], [5.902, 9.57, 8.656], [10.083, 12.493, 3.707], [3.751, 8.997, 10.594], [10.829, 6.415, 5.552], [10.846, 1.768, 5.251]], "Se": [[12.832, 10.099, 0.431], [0.936, 4.34, 11.629], [1.388, 3.653, 7.903], [2.972, 1.222, 10.19], [8.117, 9.204, 10.251], [11.843, 9.902, 10.052], [14.19, 3.945, 1.275], [12.733, 12.592, 11.955], [2.426, 6.148, 5.112], [4.28, 14.59, 6.409], [12.049, 6.815, 1.957], [3.644, 12.474, 11.954], [5.083, 3.362, 7.156], [5.767, 12.153, 8.974], [0.438, 9.063, 12.162], [6.632, 0.193, 11.35], [3.832, 1.081, 13.877], [11.431, 1.191, 2.142], [13.23, 6.854, 9.725], [4.174, 13.993, 2.758], [6.28, 12.751, 0.212], [13.854, 8.4, 5.853], [10.174, 9.863, 6.767]], "Te": [[0.48, 0.215, 1.157], [4.974, 8.39, 3.792], [7.993, 0.867, 7.641], [13.682, 5.017, 4.788], [2.426, 10.201, 0.444], [2.452, 2.584, 4.06], [0.813, 13.253, 5.071], [13.974, 0.798, 9.156], [9.48, 13.045, 10.045], [9.764, 13.863, 14.287], [3.122, 9.802, 6.953], [10.787, 3.765, 14.412], [10.852, 1.402, 11.282], [8.13, 6.715, 6.834], [0.788, 11.708, 9.118], [7.524, 1.562, 1.533], [5.769, 4.778, 3.732], [10.886, 3.532, 7.478], [10.138, 5.321, 10.606], [6.363, 12.088, 4.575], [9.907, 4.683, 3.476], [3.349, 6.108, 0.697], [6.615, 4.232, 13.594], [3.177, 6.479, 9.38]]}}, "run_times": ["melt and quench on a learned NEP in LAMMPS, and an anneal on PET-MAD-S 1.6, 6 runs (96 to 104 atoms): 883 to 1,253 s each on 4 vCPUs (AMD EPYC).", "r²SCAN+rVV10 relaxation in VASP, 6 runs (96 to 104 atoms): 714 to 1,146 s each on 16 vCPUs (AMD EPYC, Intel Xeon).", "r²SCAN response to a field in VASP, 2 runs (96 atoms): 1,157 to 2,702 s each on 16 vCPUs (AMD EPYC, Intel Xeon).", "r²SCAN+rVV10 elastic constants in VASP, 6 runs (96 to 104 atoms): 642 to 1,084 s each on 16 vCPUs (AMD EPYC, Intel Xeon).", "HSE06 levels in VASP, 4 runs (96 to 104 atoms): 131 to 238 s each on 16 vCPUs (AMD EPYC, Intel Xeon).", "r²SCAN optical spectrum in VASP, 4 runs (96 to 104 atoms): 380 to 843 s each on 16 vCPUs (AMD EPYC, Intel Xeon).", "r²SCAN response to a field in VASP, with no result, 2 runs: 67 to 7,912 s each on 16 vCPUs (AMD EPYC, Intel Xeon).", "r²SCAN+rVV10 force constants in VASP (96 atoms): 401 s on 16 vCPUs (AMD EPYC)."]}